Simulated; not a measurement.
{"formula": "GdLuO3", "space_group": "Pnma", "property": "refractive index and optical absorption", "method": {"name": "r²SCAN by independent particles, moved to HSE06's gap, without excitons, local fields, phonons or spin–orbit coupling", "program": "dft", "known_error": "We have no test on magnets, and in our tests on 54 other crystals with direct gaps over 1.2 eV, it missed the refractive index measured below the gap by 3% on average."}, "notes": ["In a magnet one shift for all transitions is crude, and those within an ion's own shell, which colour many such crystals, are missing. r²SCAN misplaces the f levels of Gd, so the transitions from or to them are unreliable.", "r²SCAN puts lutetium's filled 4f level too high, so it may form the valence top here or mix into it, where a real crystal's doesn't.", "The onsets share the error of HSE06's gap. In our tests on 19 crystals other than halides to which it gave over 6 eV, HSE06 missed the measured gap, mostly an edge of absorption, by 0.65 eV on average, and was usually too narrow.", "The remaining notes are on the crystal's structure and ground state.", "The gap in r²SCAN is typically 20 to 30% too narrow, by our tests.", "r²SCAN can choose the wrong magnetic order, or give one to a crystal that really has none."], "caution": "The crystal's structure or ground state is in some doubt; see the notes after the results.", "values": {"refractive_index_at_long_wavelengths": 1.98, "electronic_permittivity": 3.93, "refractive_index_at_589_nm": 2.01, "refractive_index_at_589_nm_by_polarisation": {"along a": 2.02, "along b": 1.98, "along c": 2.03}, "birefringence_at_long_wavelengths": 0.05, "birefringence_at_589_nm": 0.053, "abbe_number": 50, "onset_of_direct_absorption_at_1_per_μm_eV": 6.14, "onset_above_band_gap_eV": 0.05, "onset_of_direct_absorption_at_10_per_μm_eV": 6.29, "direct_absorption_at_589_nm_per_μm": 0, "efficiency_of_an_ideal_solar_cell_0.5_μm_thick_by_direct_absorption_percent": 0.0}, "structure": {"cell": {"a": 5.905, "b": 8.263, "c": 5.632}, "sites": [["Gd", "4c", 0.0563, 0.25, 0.4805], ["Lu", "4a", 0, 0, 0], ["O", "4c", 0.4319, 0.25, 0.6406], ["O", "8d", 0.191, 0.5742, 0.6874]], "relaxed_in": "r²SCAN", "starting_structure": "a calculated one from the Materials Project"}, "ground_state": {"method": "r²SCAN", "program": "dft", "energy_above_hull_meV_per_atom": 46, "magnetic_order": "antiferromagnetic"}, "notes_on_the_results": {"notes": ["Every transition is moved up by 1.72 eV, which makes the least direct gap 6.08 eV, as in HSE06. That is also its band gap.", "The transition across r²SCAN's least direct gap, at Γ, is weak: its Kane energy 2|p|²/m is 0.33 eV, as a mean over polarisations (0.35 along a, 0.63 along b and 0.00 along c). That is summed over the 3 transitions within about 0.03 eV of the lowest. The first transition at that point whose mean Kane energy is 1 eV or more lies 0.79 eV higher.", "The polarisations' onsets lie close together: their spread, from where one reaches 1 per μm to where all do, is 0.07 eV.", "Up to 13 eV, the mean ε₂, smoothed, has peaks of 1.4 at 6.7 eV and 6.6 at 9.4 eV.", "The remaining notes are on the crystal's structure and ground state.", "Another structure of this formula, one built by analogy with a form of GdErO₃, in space group C2, lies 35 meV per atom below the crystal."]}, "run_times": {"this_property": ["HSE06 single point with band energies (20 atoms, 24 k-points, bands at 1 k-point, spin-polarised): 61 s on 16 vCPUs (AMD EPYC).", "r²SCAN single point with independent-particle optics, 2 runs (20 atoms, 150 k-points, spin-polarised): 2.1 min (1 k-point for the optics, 103 empty bands) and 22 min (128 empty bands) on 16 vCPUs (AMD EPYC).", "Together these used 6.6 vCPU-hours."]}}